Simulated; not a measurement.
{"formula": "BaYMg4", "space_group": "F-43m", "property": "relaxed structure and formation energy", "method": {"name": "r²SCAN", "program": "dft", "known_error": "On alloys and other crystals with few anions or none in our tests, it missed measured formation enthalpies by 0.05 eV per atom and volumes by 1.5% on average. Its competing phases and elements may have used any of our builds. Put on one zero, their energies agreed within 0.13 meV per atom in nine of ten, but about one magnetic run in fifty ended in another state."}, "notes": ["A learned potential took the relaxation's first steps, and DFT finished it. No distortion of lower symmetry was looked for, except any that an order of spins or orbitals brings, so the crystal may be unstable against one.", "The hull is built from a list of measured and predicted phases of these elements, in the same method. Most of those were relaxed by a learned potential and then loosely by DFT, which in a few left the potential's cell as it was.", "In our tests the cohesive energies of 22 transition metals missed by 0.4 eV per atom on average, and a compound carries its elements' errors in proportion.", "The states at the Fermi level are averaged over about 0.1 eV.", "The formation energy is relative to bcc Ba, hcp Y (ferromagnetic in r²SCAN, unlike the real metal; the moments lower that metal by about 40 meV per Y atom) and hcp Mg.", "Our list of phases has no other structure of this formula, so none was compared."], "structure": {"cell": {"a": 8.908}, "sites": [["Ba", "4a", 0, 0, 0], ["Y", "4c", 0.25, 0.25, 0.25], ["Mg", "16e", 0.6237, 0.6237, 0.6237]], "relaxed_in": "r²SCAN", "before_relaxation": {"source": "a calculated one from the Alexandria database", "space_group": "F-43m", "cell": {"a": 8.909}, "sites": [["Ba", "4a", 0, 0, 0], ["Y", "4c", 0.25, 0.25, 0.25], ["Mg", "16e", 0.6239, 0.6239, 0.6239]]}}, "values": {"formation_energy_eV_per_atom": -0.05, "energy_above_hull_meV_per_atom": 53, "cohesive_energy_eV_per_atom": 2.22, "band_gap_eV": 0.0, "states_at_fermi_level_per_eV_per_atom": 0.66, "unenhanced_sommerfeld_coefficient_mJ_per_K2_per_mol_of_atoms": 1.56, "density_g_per_cm3": 3.04, "volume_Å3_per_atom": 29.45, "magnetic_order": "none", "dimensions_of_bonding": 3, "is_polar": false, "nearest_neighbours_Å": {"Mg–Mg": 3.12, "Y–Mg": 3.69, "Ba–Mg": 3.7}, "neighbours": {"Ba": "12 Mg at 3.70 Å and 4 Y at 3.86 Å", "Y": "12 Mg at 3.69 Å and 4 Ba at 3.86 Å", "Mg": "6 Mg (3 at 3.12 and 3 at 3.18 Å), 3 Y at 3.69 Å and 3 Ba at 3.70 Å [icosahedron]"}, "lowest_mixture_of_other_formulas": [{"formula": "BaMg2", "space_group": "P6_3/mmc", "share_of_atoms": 0.5, "formation_energy_eV_per_atom": -0.097, "structure_is_from": "the Materials Project"}, {"formula": "YMg2", "space_group": "P6_3/mmc", "share_of_atoms": 0.5, "formation_energy_eV_per_atom": -0.108, "structure_is_from": "the Materials Project"}], "energy_above_that_mixture_meV_per_atom": 53}, "notes_on_the_results": {"notes": ["No lower state came from starting with parallel or opposed spins."]}, "run_times": {"relaxation_and_ground_state": ["The learned potential PET-MAD, first guess at the structure, which DFT may not use (6 atoms): 10 s on 4 vCPUs (Intel Xeon).", "r²SCAN single point, 7 runs: from 6 s (6 atoms, 6×6×6 k-mesh, light settings) to 17 s (12 atoms, 108 k-points, spin-polarised, light settings) on 4 vCPUs (AMD EPYC), summing to 75 s.", "r²SCAN relaxation (6 atoms, 6×6×6 k-mesh, 4 steps): 10 s on 4 vCPUs (AMD EPYC).", "r²SCAN single point with band energies (6 atoms, 7×7×7 k-mesh, bands at 68 k-points): 13 s on 4 vCPUs (AMD EPYC).", "Together these used 7.2 vCPU-minutes."]}}